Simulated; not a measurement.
{"material": "amorphous Be₀.₉Ti₀.₁O₁.₁ on 4H-SiC", "family": "amorphous insulators on GaN and silicon carbide", "design": {"channel": "4H-SiC", "host": "Be", "guest": "Ti", "share": 0.1, "nitrogen": 0}, "what": "one periodic stack of amorphous Be₀.₉Ti₀.₁O₁.₁ and 4H-SiC(0001), with two interfaces", "formula": "Be57Ti6C120H24O81Si120", "method": "Quenched from the melt with the learned potential PET-MAD, and partly relaxed in r²SCAN with the channel's inner planes held. The barriers use this stack's line-up, HSE06 edges for the channel, and dielectric-dependent PBE0 edges for the vibrating glass. The channel is two mirrored halves, whose backs are capped with hydrogen and face each other across a gap.", "check_against_measurements": {"summary": "Barriers for holes were compared with 18 photoemission values from three groups, mostly of simple oxides on GaN. A change of insulator within one group's values was 0.63 eV off, against 1.03 eV for predicting no change, but among the metal oxides alone it was hardly better than predicting no change. Barriers for electrons failed the same check (1.6 eV off, no better than no change), and oxynitrides, the interface's own dipole and the other properties are unchecked.", "properties": {"barrier for holes": {"bar": "missed, with an error in a change of 0.63 eV, where 0.5 was allowed and predicting no change gives 1.03", "least_change_taken_as_resolved": "0.65 eV"}}, "failed": {"barrier for electrons": "an error in a change of 1.63 eV, against a bar of 0.50 and 1.60 for predicting no change"}}, "known_limit": "Against 12 measured cases on GaN and SiC, ten of this method's conduction edges were within about 0.8 eV, as often high as low. MgO's was about 3 eV too low, and that of an oxide of Al and Ti 1.5 eV too high. So a change in the barrier for electrons between insulators was no better than predicting none.", "caveats": ["By our own rule, a cell is partly crystallised if its cations' strongest Bragg peak is over half a perfect crystal's. Glassy ones have 0.15 to 0.4 of it, and some lie between.", "The hybrid's gaps of these glasses can miss those of real films by about 2 eV either way. Silica's is 9.9 eV against a measured 8.9 (Afanas'ev and Stesmans, 2000), and MgO's barriers on GaN are 2.3 eV for holes and 0.1 for electrons, against a measured 1.2 and 2.8 (Supardan and colleagues, 2019)."], "quench_ps": 14.4, "partly_crystallised": false, "strongest_bragg_peak_of_the_cations": 0.151, "barriers_ev": {"electrons": 1.077, "holes": 2.462}, "r2scan_gap_at_one_k_point_ev": 1.686, "largest_force_left_ev_angstrom": 0.079, "structure_from_learned_potential": {"lattice_angstrom": [[9.228, 5.328, 0.0], [-9.228, 5.328, 0.0], [0.0, 0.0, 43.365]], "sites_fractional": [["Si", 0.0009, 0.5055, 0.6313], ["Si", 0.1654, 0.8331, 0.6306], ["Si", 0.9956, 0.008, 0.6327], ["Si", 0.1613, 0.3359, 0.6319], ["Si", 0.3304, 0.6627, 0.6328], ["Si", 0.325, 0.1599, 0.6309], ["Si", 0.502, 0.4976, 0.6338], ["Si", 0.6605, 0.8303, 0.6315], ["Si", 0.4923, 0.9973, 0.6313], ["Si", 0.6625, 0.3308, 0.6323], ["Si", 0.8314, 0.6704, 0.6307], ["Si", 0.8295, 0.1713, 0.6298], ["C", 0.1674, 0.6681, 0.6168], ["C", 0.3292, 0.998, 0.6159], ["C", 0.1634, 0.1701, 0.6175], ["C", 0.3337, 0.4985, 0.6185], ["C", 0.4946, 0.8314, 0.6178], ["C", 0.496, 0.3296, 0.6183], ["C", 0.6638, 0.6657, 0.6171], ["C", 0.8272, 0.0005, 0.6175], ["C", 0.6607, 0.1649, 0.6172], ["C", 0.8307, 0.5006, 0.6182], ["C", 0.9994, 0.8389, 0.6182], ["C", 0.9978, 0.3375, 0.6163], ["Si", 0.1673, 0.6669, 0.5736], ["Si", 0.3327, 0.9995, 0.5732], ["Si", 0.1662, 0.1675, 0.5739], ["Si", 0.3336, 0.4996, 0.5744], ["Si", 0.4986, 0.8327, 0.574], ["Si", 0.4992, 0.3328, 0.5743], ["Si", 0.6658, 0.6662, 0.5738], ["Si", 0.8323, 0.9998, 0.5739], ["Si", 0.6654, 0.1662, 0.5736], ["Si", 0.8327, 0.4998, 0.5741], ["Si", 0.0001, 0.8349, 0.5741], ["Si", 1.0, 0.3344, 0.5734], ["C", 0.1667, 0.5, 0.5595], ["C", 0.3333, 0.8333, 0.5595], ["C", 0.1667, 1.0, 0.5595], ["C", 0.3333, 0.3333, 0.5595], ["C", 0.5, 0.6667, 0.5595], ["C", 0.5, 0.1667, 0.5595], ["C", 0.6667, 0.5, 0.5595], ["C", 0.8333, 0.8333, 0.5595], ["C", 0.6667, 1.0, 0.5595], ["C", 0.8333, 0.3333, 0.5595], ["C", 0.0, 0.6667, 0.5595], ["C", 0.0, 0.1667, 0.5595], ["Si", 0.1667, 0.5, 0.5158], ["Si", 0.3333, 0.8333, 0.5158], ["Si", 0.1667, 1.0, 0.5158], ["Si", 0.3333, 0.3333, 0.5158], ["Si", 0.5, 0.6667, 0.5158], ["Si", 0.5, 0.1667, 0.5158], ["Si", 0.6667, 0.5, 0.5158], ["Si", 0.8333, 0.8333, 0.5158], ["Si", 0.6667, 1.0, 0.5158], ["Si", 0.8333, 0.3333, 0.5158], ["Si", 0.0, 0.6667, 0.5158], ["Si", 0.0, 0.1667, 0.5158], ["C", 0.1667, 0.6667, 0.5013], ["C", 0.3333, 0.0, 0.5013], ["C", 0.1667, 0.1667, 0.5013], ["C", 0.3333, 0.5, 0.5013], ["C", 0.5, 0.8333, 0.5013], ["C", 0.5, 0.3333, 0.5013], ["C", 0.6667, 0.6667, 0.5013], ["C", 0.8333, 0.0, 0.5013], ["C", 0.6667, 0.1667, 0.5013], ["C", 0.8333, 0.5, 0.5013], ["C", 0.0, 0.8333, 0.5013], ["C", 0.0, 0.3333, 0.5013], ["Si", 0.1667, 0.6667, 0.4577], ["Si", 0.3333, 0.0, 0.4577], ["Si", 0.1667, 0.1667, 0.4577], ["Si", 0.3333, 0.5, 0.4577], ["Si", 0.5, 0.8333, 0.4577], ["Si", 0.5, 0.3333, 0.4577], ["Si", 0.6667, 0.6667, 0.4577], ["Si", 0.8333, 0.0, 0.4577], ["Si", 0.6667, 0.1667, 0.4577], ["Si", 0.8333, 0.5, 0.4577], ["Si", 0.0, 0.8333, 0.4577], ["Si", 0.0, 0.3333, 0.4577], ["C", 1.0, 0.5, 0.4434], ["C", 0.1667, 0.8333, 0.4434], ["C", 0.0, 0.0, 0.4434], ["C", 0.1667, 0.3333, 0.4434], ["C", 0.3333, 0.6667, 0.4434], ["C", 0.3333, 0.1667, 0.4434], ["C", 0.5, 0.5, 0.4434], ["C", 0.6667, 0.8333, 0.4434], ["C", 0.5, 1.0, 0.4434], ["C", 0.6667, 0.3333, 0.4434], ["C", 0.8333, 0.6667, 0.4434], ["C", 0.8333, 0.1667, 0.4434], ["Si", 1.0, 0.5, 0.3997], ["Si", 0.1667, 0.8333, 0.3997], ["Si", 0.0, 0.0, 0.3997], ["Si", 0.1667, 0.3333, 0.3997], ["Si", 0.3333, 0.6667, 0.3997], ["Si", 0.3333, 0.1667, 0.3997], ["Si", 0.5, 0.5, 0.3997], ["Si", 0.6667, 0.8333, 0.3997], ["Si", 0.5, 1.0, 0.3997], ["Si", 0.6667, 0.3333, 0.3997], ["Si", 0.8333, 0.6667, 0.3997], ["Si", 0.8333, 0.1667, 0.3997], ["C", 0.1667, 0.6667, 0.3852], ["C", 0.3333, 0.0, 0.3852], ["C", 0.1667, 0.1667, 0.3852], ["C", 0.3333, 0.5, 0.3852], ["C", 0.5, 0.8333, 0.3852], ["C", 0.5, 0.3333, 0.3852], ["C", 0.6667, 0.6667, 0.3852], ["C", 0.8333, 0.0, 0.3852], ["C", 0.6667, 0.1667, 0.3852], ["C", 0.8333, 0.5, 0.3852], ["C", 0.0, 0.8333, 0.3852], ["C", 0.0, 0.3333, 0.3852], ["H", 0.1667, 0.6667, 0.3605], ["H", 0.3333, 0.0, 0.3605], ["H", 0.1667, 0.1667, 0.3605], ["H", 0.3333, 0.5, 0.3605], ["H", 0.5, 0.8333, 0.3605], ["H", 0.5, 0.3333, 0.3605], ["H", 0.6667, 0.6667, 0.3605], ["H", 0.8333, 0.0, 0.3605], ["H", 0.6667, 0.1667, 0.3605], ["H", 0.8333, 0.5, 0.3605], ["H", 0.0, 0.8333, 0.3605], ["H", 0.0, 0.3333, 0.3605], ["Si", 0.9985, 0.5046, 0.999], ["Si", 0.1701, 0.8328, 0.9983], ["Si", 0.9988, 0.0023, 0.9998], ["Si", 0.1681, 0.3342, 0.9979], ["Si", 0.3398, 0.6704, 0.9997], ["Si", 0.3328, 0.1659, 0.9998], ["Si", 0.509, 0.5124, 0.9965], ["Si", 0.6704, 0.8407, 0.0007], ["Si", 0.5056, 0.0022, 0.9999], ["Si", 0.6697, 0.3302, 0.0013], ["Si", 0.8379, 0.6773, 0.0013], ["Si", 0.8343, 0.1691, 0.0011], ["C", 0.1687, 0.6666, 0.0133], ["C", 0.3362, 0.9999, 0.0135], ["C", 0.1667, 0.1678, 0.014], ["C", 0.3372, 0.5014, 0.0126], ["C", 0.5022, 0.8361, 0.0154], ["C", 0.5025, 0.3379, 0.0118], ["C", 0.6696, 0.6727, 0.0148], ["C", 0.8364, 0.0043, 0.0155], ["C", 0.6677, 0.1659, 0.0161], ["C", 0.8333, 0.5043, 0.0144], ["C", 0.0069, 0.8395, 0.0143], ["C", 0.0019, 0.3382, 0.0131], ["Si", 0.1669, 0.6665, 0.0575], ["Si", 0.3335, 0.9995, 0.0576], ["Si", 0.1664, 0.1668, 0.0577], ["Si", 0.3344, 0.5001, 0.0571], ["Si", 0.5003, 0.8339, 0.0583], ["Si", 0.5002, 0.3348, 0.0571], ["Si", 0.6665, 0.6673, 0.0581], ["Si", 0.8338, 0.0006, 0.0585], ["Si", 0.6665, 0.1659, 0.0588], ["Si", 0.8334, 0.5007, 0.0581], ["Si", 0.0017, 0.8349, 0.058], ["Si", 0.0007, 0.3347, 0.0575], ["C", 0.1667, 0.5, 0.0725], ["C", 0.3333, 0.8333, 0.0725], ["C", 0.1667, 1.0, 0.0725], ["C", 0.3333, 0.3333, 0.0725], ["C", 0.5, 0.6667, 0.0725], ["C", 0.5, 0.1667, 0.0725], ["C", 0.6667, 0.5, 0.0725], ["C", 0.8333, 0.8333, 0.0725], ["C", 0.6667, 1.0, 0.0725], ["C", 0.8333, 0.3333, 0.0725], ["C", 0.0, 0.6667, 0.0725], ["C", 0.0, 0.1667, 0.0725], ["Si", 0.1667, 0.5, 0.1161], ["Si", 0.3333, 0.8333, 0.1161], ["Si", 0.1667, 1.0, 0.1161], ["Si", 0.3333, 0.3333, 0.1161], ["Si", 0.5, 0.6667, 0.1161], ["Si", 0.5, 0.1667, 0.1161], ["Si", 0.6667, 0.5, 0.1161], ["Si", 0.8333, 0.8333, 0.1161], ["Si", 0.6667, 1.0, 0.1161], ["Si", 0.8333, 0.3333, 0.1161], ["Si", 0.0, 0.6667, 0.1161], ["Si", 0.0, 0.1667, 0.1161], ["C", 0.1667, 0.6667, 0.1307], ["C", 0.3333, 0.0, 0.1307], ["C", 0.1667, 0.1667, 0.1307], ["C", 0.3333, 0.5, 0.1307], ["C", 0.5, 0.8333, 0.1307], ["C", 0.5, 0.3333, 0.1307], ["C", 0.6667, 0.6667, 0.1307], ["C", 0.8333, 0.0, 0.1307], ["C", 0.6667, 0.1667, 0.1307], ["C", 0.8333, 0.5, 0.1307], ["C", 0.0, 0.8333, 0.1307], ["C", 0.0, 0.3333, 0.1307], ["Si", 0.1667, 0.6667, 0.1742], ["Si", 0.3333, 0.0, 0.1742], ["Si", 0.1667, 0.1667, 0.1742], ["Si", 0.3333, 0.5, 0.1742], ["Si", 0.5, 0.8333, 0.1742], ["Si", 0.5, 0.3333, 0.1742], ["Si", 0.6667, 0.6667, 0.1742], ["Si", 0.8333, 0.0, 0.1742], ["Si", 0.6667, 0.1667, 0.1742], ["Si", 0.8333, 0.5, 0.1742], ["Si", 0.0, 0.8333, 0.1742], ["Si", 0.0, 0.3333, 0.1742], ["C", 1.0, 0.5, 0.1886], ["C", 0.1667, 0.8333, 0.1886], ["C", 0.0, 0.0, 0.1886], ["C", 0.1667, 0.3333, 0.1886], ["C", 0.3333, 0.6667, 0.1886], ["C", 0.3333, 0.1667, 0.1886], ["C", 0.5, 0.5, 0.1886], ["C", 0.6667, 0.8333, 0.1886], ["C", 0.5, 1.0, 0.1886], ["C", 0.6667, 0.3333, 0.1886], ["C", 0.8333, 0.6667, 0.1886], ["C", 0.8333, 0.1667, 0.1886], ["Si", 1.0, 0.5, 0.2322], ["Si", 0.1667, 0.8333, 0.2322], ["Si", 0.0, 0.0, 0.2322], ["Si", 0.1667, 0.3333, 0.2322], ["Si", 0.3333, 0.6667, 0.2322], ["Si", 0.3333, 0.1667, 0.2322], ["Si", 0.5, 0.5, 0.2322], ["Si", 0.6667, 0.8333, 0.2322], ["Si", 0.5, 1.0, 0.2322], ["Si", 0.6667, 0.3333, 0.2322], ["Si", 0.8333, 0.6667, 0.2322], ["Si", 0.8333, 0.1667, 0.2322], ["C", 0.1667, 0.6667, 0.2468], ["C", 0.3333, 0.0, 0.2468], ["C", 0.1667, 0.1667, 0.2468], ["C", 0.3333, 0.5, 0.2468], ["C", 0.5, 0.8333, 0.2468], ["C", 0.5, 0.3333, 0.2468], ["C", 0.6667, 0.6667, 0.2468], ["C", 0.8333, 0.0, 0.2468], ["C", 0.6667, 0.1667, 0.2468], ["C", 0.8333, 0.5, 0.2468], ["C", 0.0, 0.8333, 0.2468], ["C", 0.0, 0.3333, 0.2468], ["H", 0.1667, 0.6667, 0.2715], ["H", 0.3333, 0.0, 0.2715], ["H", 0.1667, 0.1667, 0.2715], ["H", 0.3333, 0.5, 0.2715], ["H", 0.5, 0.8333, 0.2715], ["H", 0.5, 0.3333, 0.2715], ["H", 0.6667, 0.6667, 0.2715], ["H", 0.8333, 0.0, 0.2715], ["H", 0.6667, 0.1667, 0.2715], ["H", 0.8333, 0.5, 0.2715], ["H", 0.0, 0.8333, 0.2715], ["H", 0.0, 0.3333, 0.2715], ["Be", 0.7013, 0.6144, 0.9407], ["O", 0.8857, 0.234, 0.8707], ["O", 0.6716, 0.1842, 0.9115], ["O", 0.3702, 0.6923, 0.9623], ["O", 0.3206, 0.6361, 0.671], ["Be", 0.6979, 0.8574, 0.9248], ["O", 0.1893, 0.3477, 0.8665], ["O", 0.6656, 0.1261, 0.7141], ["O", 0.733, 0.5817, 0.8217], ["O", 0.359, 0.998, 0.7193], ["Be", 0.4139, 0.1587, 0.7347], ["Be", 0.5204, 0.5598, 0.7434], ["Be", 0.0302, 0.8043, 0.8393], ["O", 0.173, 0.7664, 0.7614], ["O", 0.9019, 0.7409, 0.8667], ["O", 0.1319, 0.3391, 0.6696], ["O", 0.7934, 0.4611, 0.7754], ["O", 0.5267, 0.7794, 0.9178], ["Be", 0.1833, 0.6549, 0.783], ["O", 0.9931, 0.6927, 0.7166], ["Be", 0.5287, 0.0795, 0.8949], ["O", 0.8157, 0.4513, 0.8728], ["O", 0.3848, 0.6414, 0.8646], ["O", 0.4681, 0.3682, 0.8174], ["Be", 0.8077, 0.143, 0.7345], ["O", 0.282, 0.7058, 0.8134], ["O", 0.0936, 0.9519, 0.8205], ["Be", 0.723, 0.2248, 0.6861], ["O", 0.9877, 0.0444, 0.6689], ["O", 0.8431, 0.7012, 0.964], ["Be", 0.1496, 0.4933, 0.6849], ["Be", 0.0381, 0.7792, 0.8909], ["O", 0.5765, 0.9301, 0.82], ["Be", 0.2924, 0.1976, 0.6982], ["Be", 0.559, 0.9159, 0.75], ["O", 0.694, 0.3091, 0.9647], ["Be", 0.0013, 0.0309, 0.7056], ["O", 0.2846, 0.1476, 0.8566], ["Ti", 0.2253, 0.047, 0.9282], ["Be", 0.0154, 0.4271, 0.7475], ["O", 0.0333, 0.2489, 0.8157], ["Be", 0.8848, 0.0704, 0.9463], ["O", 0.992, 0.6547, 0.8219], ["O", 0.4706, 0.9209, 0.8748], ["O", 0.977, 0.5202, 0.9606], ["Be", 0.9854, 0.524, 0.8816], ["Be", 0.1212, 0.6303, 0.8338], ["Be", 0.8346, 0.5853, 0.8477], ["Be", 0.4876, 0.0985, 0.7891], ["O", 0.4315, 0.1834, 0.7694], ["O", 0.5283, 0.6625, 0.813], ["O", 0.6424, 0.6986, 0.727], ["Be", 0.2358, 0.3379, 0.9303], ["O", 0.1773, 0.8485, 0.8622], ["Be", 0.9765, 0.1949, 0.683], ["O", 0.3865, 0.5393, 0.7264], ["O", 0.672, 0.8133, 0.8648], ["Be", 0.7556, 0.2578, 0.8787], ["O", 0.8374, 0.1977, 0.6674], ["Ti", 0.8158, 0.6907, 0.7092], ["Be", 0.6506, 0.8194, 0.8289], ["O", 0.1728, 0.8298, 0.6692], ["Be", 0.7791, 0.7755, 0.8806], ["O", 0.5532, 0.477, 0.767], ["Be", 0.5104, 0.8458, 0.9503], ["Be", 0.5153, 0.9977, 0.704], ["O", 0.9721, 0.995, 0.9614], ["Be", 0.5776, 0.5446, 0.8132], ["Be", 0.0931, 0.1744, 0.7442], ["Ti", 0.9939, 0.0554, 0.8224], ["O", 0.1623, 0.1223, 0.7184], ["Ti", 0.5018, 0.6986, 0.6991], ["O", 0.0094, 0.0504, 0.771], ["Be", 0.6777, 0.161, 0.9472], ["O", 0.5297, 0.0039, 0.9616], ["Be", 0.6884, 0.4733, 0.7538], ["Be", 0.5261, 0.0182, 0.8441], ["Ti", 0.8484, 0.8908, 0.765], ["O", 0.8899, 0.7323, 0.7685], ["O", 0.7393, 0.5029, 0.9265], ["Be", 0.316, 0.8981, 0.8818], ["Be", 0.7765, 0.3099, 0.776], ["O", 0.5223, 0.4942, 0.6711], ["Be", 0.3127, 0.8905, 0.7483], ["O", 0.8257, 0.1604, 0.963], ["O", 0.5349, 0.5521, 0.9587], ["Be", 0.0581, 0.6821, 0.686], ["O", 0.9475, 0.1468, 0.7177], ["Be", 0.3943, 0.6523, 0.83], ["O", 0.5906, 0.1788, 0.859], ["Be", 0.4603, 0.3281, 0.7834], ["Be", 0.8884, 0.101, 0.8841], ["Be", 0.5763, 0.3963, 0.6935], ["O", 0.0734, 0.5046, 0.8556], ["O", 0.7031, 0.4935, 0.7182], ["O", 0.321, 0.1479, 0.9625], ["O", 0.5471, 0.4063, 0.8806], ["Be", 0.3115, 0.9809, 0.6827], ["O", 0.8098, 0.9113, 0.8101], ["Be", 0.8107, 0.4492, 0.9484], ["Be", 0.6947, 0.4467, 0.8949], ["O", 0.8231, 0.0182, 0.9143], ["Be", 0.1749, 0.1981, 0.8749], ["O", 0.9999, 0.072, 0.8642], ["O", 0.6592, 0.1724, 0.7921], ["O", 0.6356, 0.8083, 0.6687], ["O", 0.1795, 0.3244, 0.7602], ["Be", 0.1017, 0.3502, 0.7879], ["O", 0.3599, 0.0248, 0.9059], ["O", 0.2056, 0.1947, 0.9117], ["O", 0.8413, 0.6829, 0.6683], ["O", 0.0977, 0.4936, 0.7791], ["O", 0.0286, 0.5345, 0.6691], ["O", 0.7634, 0.7562, 0.9174], ["O", 0.6676, 0.8588, 0.9634], ["Be", 0.2439, 0.0011, 0.8378], ["O", 0.8981, 0.8849, 0.722], ["O", 0.7175, 0.9865, 0.7611], ["O", 0.1612, 0.322, 0.9612], ["Be", 0.298, 0.4949, 0.8816], ["O", 0.4661, 0.9932, 0.6688], ["O", 0.0512, 0.6486, 0.9062], ["O", 0.4921, 0.8465, 0.7184], ["O", 0.2993, 0.119, 0.6678], ["Be", 0.044, 0.3381, 0.8533], ["Be", 0.0751, 0.6696, 0.9416], ["O", 0.8723, 0.289, 0.7526], ["O", 0.6614, 0.3195, 0.6704], ["O", 0.4444, 0.9293, 0.7703], ["Be", 0.8498, 0.6025, 0.7968], ["Be", 0.4306, 0.6141, 0.937], ["O", 0.1208, 0.4782, 0.7198], ["Be", 0.6787, 0.0385, 0.7941], ["Ti", 0.4775, 0.2746, 0.8525], ["O", 0.444, 0.2792, 0.7119], ["Be", 0.023, 0.7368, 0.7509], ["Be", 0.231, 0.4481, 0.7366], ["O", 0.1632, 0.8156, 0.9606], ["O", 0.324, 0.4889, 0.9163], ["Be", 0.4068, 0.8739, 0.8064], ["Be", 0.5141, 0.7826, 0.8808], ["O", 0.3909, 0.0092, 0.8206], ["Be", 0.9149, 0.8396, 0.9393], ["O", 0.049, 0.8901, 0.9163]]}, "structure_after_r2scan": {"lattice_angstrom": [[9.228, 5.328, 0.0], [-9.228, 5.328, 0.0], [0.0, 0.0, 43.365]], "sites_fractional": [["Si", 0.001, 0.5034, 0.6314], ["Si", 0.1656, 0.8313, 0.6309], ["Si", 0.9958, 0.0052, 0.6328], ["Si", 0.1614, 0.3333, 0.6321], ["Si", 0.3305, 0.6604, 0.633], ["Si", 0.3256, 0.1579, 0.6313], ["Si", 0.5023, 0.4956, 0.6341], ["Si", 0.661, 0.8285, 0.6317], ["Si", 0.4932, 0.9953, 0.6314], ["Si", 0.6629, 0.3289, 0.6325], ["Si", 0.8319, 0.6685, 0.6307], ["Si", 0.8301, 0.1693, 0.6301], ["C", 0.1674, 0.6662, 0.6169], ["C", 0.3298, 0.9963, 0.6161], ["C", 0.164, 0.1678, 0.6177], ["C", 0.3338, 0.4965, 0.6187], ["C", 0.4951, 0.8296, 0.618], ["C", 0.4961, 0.3279, 0.6186], ["C", 0.6643, 0.6641, 0.6173], ["C", 0.8277, 0.9987, 0.6177], ["C", 0.6614, 0.1633, 0.6174], ["C", 0.8308, 0.4988, 0.6183], ["C", 0.9998, 0.837, 0.6183], ["C", 0.9979, 0.3354, 0.6165], ["Si", 0.1674, 0.6667, 0.5737], ["Si", 0.3327, 0.9991, 0.5733], ["Si", 0.1663, 0.1672, 0.5741], ["Si", 0.3337, 0.4991, 0.5746], ["Si", 0.4986, 0.8323, 0.5741], ["Si", 0.4992, 0.3325, 0.5744], ["Si", 0.6659, 0.6659, 0.5739], ["Si", 0.8321, 0.9994, 0.574], ["Si", 0.6654, 0.1659, 0.5738], ["Si", 0.8328, 0.4994, 0.5741], ["Si", 0.0002, 0.8348, 0.5741], ["Si", 0.0, 0.3342, 0.5735], ["C", 0.1667, 0.5, 0.5595], ["C", 0.3333, 0.8333, 0.5595], ["C", 0.1667, 1.0, 0.5595], ["C", 0.3333, 0.3333, 0.5595], ["C", 0.5, 0.6667, 0.5595], ["C", 0.5, 0.1667, 0.5595], ["C", 0.6667, 0.5, 0.5595], ["C", 0.8333, 0.8333, 0.5595], ["C", 0.6667, 1.0, 0.5595], ["C", 0.8333, 0.3333, 0.5595], ["C", 0.0, 0.6667, 0.5595], ["C", 0.0, 0.1667, 0.5595], ["Si", 0.1667, 0.5, 0.5158], ["Si", 0.3333, 0.8333, 0.5158], ["Si", 0.1667, 1.0, 0.5158], ["Si", 0.3333, 0.3333, 0.5158], ["Si", 0.5, 0.6667, 0.5158], ["Si", 0.5, 0.1667, 0.5158], ["Si", 0.6667, 0.5, 0.5158], ["Si", 0.8333, 0.8333, 0.5158], ["Si", 0.6667, 1.0, 0.5158], ["Si", 0.8333, 0.3333, 0.5158], ["Si", 0.0, 0.6667, 0.5158], ["Si", 0.0, 0.1667, 0.5158], ["C", 0.1667, 0.6667, 0.5013], ["C", 0.3333, 0.0, 0.5013], ["C", 0.1667, 0.1667, 0.5013], ["C", 0.3333, 0.5, 0.5013], ["C", 0.5, 0.8333, 0.5013], ["C", 0.5, 0.3333, 0.5013], ["C", 0.6667, 0.6667, 0.5013], ["C", 0.8333, 0.0, 0.5013], ["C", 0.6667, 0.1667, 0.5013], ["C", 0.8333, 0.5, 0.5013], ["C", 0.0, 0.8333, 0.5013], ["C", 0.0, 0.3333, 0.5013], ["Si", 0.1667, 0.6667, 0.4577], ["Si", 0.3333, 0.0, 0.4577], ["Si", 0.1667, 0.1667, 0.4577], ["Si", 0.3333, 0.5, 0.4577], ["Si", 0.5, 0.8333, 0.4577], ["Si", 0.5, 0.3333, 0.4577], ["Si", 0.6667, 0.6667, 0.4577], ["Si", 0.8333, 0.0, 0.4577], ["Si", 0.6667, 0.1667, 0.4577], ["Si", 0.8333, 0.5, 0.4577], ["Si", 0.0, 0.8333, 0.4577], ["Si", 0.0, 0.3333, 0.4577], ["C", 1.0, 0.5, 0.4434], ["C", 0.1667, 0.8333, 0.4434], ["C", 0.0, 0.0, 0.4434], ["C", 0.1667, 0.3333, 0.4434], ["C", 0.3333, 0.6667, 0.4434], ["C", 0.3333, 0.1667, 0.4434], ["C", 0.5, 0.5, 0.4434], ["C", 0.6667, 0.8333, 0.4434], ["C", 0.5, 1.0, 0.4434], ["C", 0.6667, 0.3333, 0.4434], ["C", 0.8333, 0.6667, 0.4434], ["C", 0.8333, 0.1667, 0.4434], ["Si", 1.0, 0.5, 0.3997], ["Si", 0.1667, 0.8333, 0.3997], ["Si", 0.0, 0.0, 0.3997], ["Si", 0.1667, 0.3333, 0.3997], ["Si", 0.3333, 0.6667, 0.3997], ["Si", 0.3333, 0.1667, 0.3997], ["Si", 0.5, 0.5, 0.3997], ["Si", 0.6667, 0.8333, 0.3997], ["Si", 0.5, 1.0, 0.3997], ["Si", 0.6667, 0.3333, 0.3997], ["Si", 0.8333, 0.6667, 0.3997], ["Si", 0.8333, 0.1667, 0.3997], ["C", 0.1667, 0.6667, 0.3852], ["C", 0.3333, 0.0, 0.3852], ["C", 0.1667, 0.1667, 0.3852], ["C", 0.3333, 0.5, 0.3852], ["C", 0.5, 0.8333, 0.3852], ["C", 0.5, 0.3333, 0.3852], ["C", 0.6667, 0.6667, 0.3852], ["C", 0.8333, 0.0, 0.3852], ["C", 0.6667, 0.1667, 0.3852], ["C", 0.8333, 0.5, 0.3852], ["C", 0.0, 0.8333, 0.3852], ["C", 0.0, 0.3333, 0.3852], ["H", 0.1667, 0.6667, 0.3605], ["H", 0.3333, 0.0, 0.3605], ["H", 0.1667, 0.1667, 0.3605], ["H", 0.3333, 0.5, 0.3605], ["H", 0.5, 0.8333, 0.3605], ["H", 0.5, 0.3333, 0.3605], ["H", 0.6667, 0.6667, 0.3605], ["H", 0.8333, 0.0, 0.3605], ["H", 0.6667, 0.1667, 0.3605], ["H", 0.8333, 0.5, 0.3605], ["H", 0.0, 0.8333, 0.3605], ["H", 0.0, 0.3333, 0.3605], ["Si", 0.9984, 0.503, 0.9995], ["Si", 0.1697, 0.8315, 0.9987], ["Si", 0.9986, 0.0004, 0.0003], ["Si", 0.1682, 0.3327, 0.9983], ["Si", 0.3395, 0.6686, 0.0], ["Si", 0.3322, 0.1641, 0.0], ["Si", 0.5089, 0.5103, 0.997], ["Si", 0.6704, 0.8388, 0.0011], ["Si", 0.5051, 0.0005, 0.0002], ["Si", 0.6695, 0.3284, 0.0016], ["Si", 0.8374, 0.6749, 0.0016], ["Si", 0.8346, 0.1678, 0.0013], ["C", 0.1689, 0.6654, 0.0135], ["C", 0.3361, 0.9989, 0.0137], ["C", 0.1668, 0.1665, 0.0142], ["C", 0.337, 0.5, 0.0128], ["C", 0.502, 0.8346, 0.0155], ["C", 0.5023, 0.3359, 0.0119], ["C", 0.6697, 0.6712, 0.015], ["C", 0.8362, 0.0029, 0.0157], ["C", 0.6677, 0.1644, 0.0163], ["C", 0.8329, 0.5026, 0.0146], ["C", 0.0063, 0.8376, 0.0146], ["C", 0.002, 0.3369, 0.0133], ["Si", 0.167, 0.6662, 0.0576], ["Si", 0.3336, 0.9991, 0.0576], ["Si", 0.1663, 0.1664, 0.0577], ["Si", 0.3343, 0.4998, 0.0571], ["Si", 0.5003, 0.8336, 0.0584], ["Si", 0.5001, 0.3344, 0.0571], ["Si", 0.6665, 0.6671, 0.0581], ["Si", 0.8337, 0.0004, 0.0585], ["Si", 0.6664, 0.1655, 0.0588], ["Si", 0.8331, 0.5004, 0.0581], ["Si", 0.0016, 0.8346, 0.058], ["Si", 0.0006, 0.3344, 0.0575], ["C", 0.1667, 0.5, 0.0725], ["C", 0.3333, 0.8333, 0.0725], ["C", 0.1667, 1.0, 0.0725], ["C", 0.3333, 0.3333, 0.0725], ["C", 0.5, 0.6667, 0.0725], ["C", 0.5, 0.1667, 0.0725], ["C", 0.6667, 0.5, 0.0725], ["C", 0.8333, 0.8333, 0.0725], ["C", 0.6667, 1.0, 0.0725], ["C", 0.8333, 0.3333, 0.0725], ["C", 0.0, 0.6667, 0.0725], ["C", 0.0, 0.1667, 0.0725], ["Si", 0.1667, 0.5, 0.1161], ["Si", 0.3333, 0.8333, 0.1161], ["Si", 0.1667, 1.0, 0.1161], ["Si", 0.3333, 0.3333, 0.1161], ["Si", 0.5, 0.6667, 0.1161], ["Si", 0.5, 0.1667, 0.1161], ["Si", 0.6667, 0.5, 0.1161], ["Si", 0.8333, 0.8333, 0.1161], ["Si", 0.6667, 1.0, 0.1161], ["Si", 0.8333, 0.3333, 0.1161], ["Si", 0.0, 0.6667, 0.1161], ["Si", 0.0, 0.1667, 0.1161], ["C", 0.1667, 0.6667, 0.1307], ["C", 0.3333, 0.0, 0.1307], ["C", 0.1667, 0.1667, 0.1307], ["C", 0.3333, 0.5, 0.1307], ["C", 0.5, 0.8333, 0.1307], ["C", 0.5, 0.3333, 0.1307], ["C", 0.6667, 0.6667, 0.1307], ["C", 0.8333, 0.0, 0.1307], ["C", 0.6667, 0.1667, 0.1307], ["C", 0.8333, 0.5, 0.1307], ["C", 0.0, 0.8333, 0.1307], ["C", 0.0, 0.3333, 0.1307], ["Si", 0.1667, 0.6667, 0.1742], ["Si", 0.3333, 0.0, 0.1742], ["Si", 0.1667, 0.1667, 0.1742], ["Si", 0.3333, 0.5, 0.1742], ["Si", 0.5, 0.8333, 0.1742], ["Si", 0.5, 0.3333, 0.1742], ["Si", 0.6667, 0.6667, 0.1742], ["Si", 0.8333, 0.0, 0.1742], ["Si", 0.6667, 0.1667, 0.1742], ["Si", 0.8333, 0.5, 0.1742], ["Si", 0.0, 0.8333, 0.1742], ["Si", 0.0, 0.3333, 0.1742], ["C", 1.0, 0.5, 0.1886], ["C", 0.1667, 0.8333, 0.1886], ["C", 0.0, 0.0, 0.1886], ["C", 0.1667, 0.3333, 0.1886], ["C", 0.3333, 0.6667, 0.1886], ["C", 0.3333, 0.1667, 0.1886], ["C", 0.5, 0.5, 0.1886], ["C", 0.6667, 0.8333, 0.1886], ["C", 0.5, 1.0, 0.1886], ["C", 0.6667, 0.3333, 0.1886], ["C", 0.8333, 0.6667, 0.1886], ["C", 0.8333, 0.1667, 0.1886], ["Si", 1.0, 0.5, 0.2322], ["Si", 0.1667, 0.8333, 0.2322], ["Si", 0.0, 0.0, 0.2322], ["Si", 0.1667, 0.3333, 0.2322], ["Si", 0.3333, 0.6667, 0.2322], ["Si", 0.3333, 0.1667, 0.2322], ["Si", 0.5, 0.5, 0.2322], ["Si", 0.6667, 0.8333, 0.2322], ["Si", 0.5, 1.0, 0.2322], ["Si", 0.6667, 0.3333, 0.2322], ["Si", 0.8333, 0.6667, 0.2322], ["Si", 0.8333, 0.1667, 0.2322], ["C", 0.1667, 0.6667, 0.2468], ["C", 0.3333, 0.0, 0.2468], ["C", 0.1667, 0.1667, 0.2468], ["C", 0.3333, 0.5, 0.2468], ["C", 0.5, 0.8333, 0.2468], ["C", 0.5, 0.3333, 0.2468], ["C", 0.6667, 0.6667, 0.2468], ["C", 0.8333, 0.0, 0.2468], ["C", 0.6667, 0.1667, 0.2468], ["C", 0.8333, 0.5, 0.2468], ["C", 0.0, 0.8333, 0.2468], ["C", 0.0, 0.3333, 0.2468], ["H", 0.1667, 0.6667, 0.2715], ["H", 0.3333, 0.0, 0.2715], ["H", 0.1667, 0.1667, 0.2715], ["H", 0.3333, 0.5, 0.2715], ["H", 0.5, 0.8333, 0.2715], ["H", 0.5, 0.3333, 0.2715], ["H", 0.6667, 0.6667, 0.2715], ["H", 0.8333, 0.0, 0.2715], ["H", 0.6667, 0.1667, 0.2715], ["H", 0.8333, 0.5, 0.2715], ["H", 0.0, 0.8333, 0.2715], ["H", 0.0, 0.3333, 0.2715], ["Be", 0.7007, 0.6101, 0.941], ["O", 0.8878, 0.2291, 0.8715], ["O", 0.672, 0.1809, 0.9119], ["O", 0.3706, 0.6894, 0.9626], ["O", 0.3206, 0.6331, 0.6713], ["Be", 0.6978, 0.853, 0.9252], ["O", 0.1909, 0.3415, 0.8671], ["O", 0.6663, 0.1212, 0.7145], ["O", 0.7332, 0.5724, 0.8224], ["O", 0.3603, 0.9923, 0.7198], ["Be", 0.417, 0.1532, 0.7348], ["Be", 0.52, 0.55, 0.7427], ["Be", 0.0325, 0.7981, 0.8398], ["O", 0.1735, 0.7617, 0.762], ["O", 0.9031, 0.7352, 0.8672], ["O", 0.1318, 0.3345, 0.67], ["O", 0.7947, 0.4532, 0.7757], ["O", 0.527, 0.775, 0.9181], ["Be", 0.1846, 0.6491, 0.7831], ["O", 0.9939, 0.6889, 0.7169], ["Be", 0.5297, 0.0749, 0.8954], ["O", 0.8177, 0.4461, 0.8733], ["O", 0.3861, 0.6353, 0.8649], ["O", 0.4677, 0.3612, 0.8171], ["Be", 0.8085, 0.1362, 0.7346], ["O", 0.283, 0.6986, 0.8136], ["O", 0.0955, 0.9459, 0.8211], ["Be", 0.7213, 0.2188, 0.6861], ["O", 0.9876, 0.0388, 0.6693], ["O", 0.8426, 0.6968, 0.9643], ["Be", 0.1472, 0.4877, 0.685], ["Be", 0.0388, 0.7747, 0.8915], ["O", 0.5775, 0.9228, 0.8205], ["Be", 0.2934, 0.1928, 0.6986], ["Be", 0.5591, 0.9056, 0.7502], ["O", 0.6959, 0.3077, 0.9651], ["Be", 0.0017, 0.024, 0.7056], ["O", 0.2865, 0.1419, 0.8572], ["Ti", 0.2258, 0.0419, 0.9286], ["Be", 0.0145, 0.4205, 0.7479], ["O", 0.0348, 0.2436, 0.8164], ["Be", 0.884, 0.0665, 0.9469], ["O", 0.9931, 0.6478, 0.8226], ["O", 0.4716, 0.9158, 0.8753], ["O", 0.9777, 0.5193, 0.9611], ["Be", 0.9875, 0.5193, 0.8823], ["Be", 0.1216, 0.6211, 0.8339], ["Be", 0.8368, 0.5791, 0.8481], ["Be", 0.4895, 0.0922, 0.7894], ["O", 0.4342, 0.1768, 0.7696], ["O", 0.5294, 0.6547, 0.8136], ["O", 0.6414, 0.6895, 0.7265], ["Be", 0.2355, 0.3327, 0.9308], ["O", 0.1788, 0.8447, 0.8629], ["Be", 0.9763, 0.189, 0.6832], ["O", 0.3855, 0.5335, 0.7269], ["O", 0.6739, 0.8084, 0.8651], ["Be", 0.7572, 0.2523, 0.879], ["O", 0.8374, 0.1933, 0.6679], ["Ti", 0.8157, 0.6859, 0.7089], ["Be", 0.6516, 0.8119, 0.8292], ["O", 0.1734, 0.8273, 0.6696], ["Be", 0.7816, 0.7715, 0.881], ["O", 0.5559, 0.4707, 0.7668], ["Be", 0.5109, 0.8425, 0.9508], ["Be", 0.5175, 0.9908, 0.7039], ["O", 0.971, 0.991, 0.9619], ["Be", 0.5785, 0.5371, 0.8138], ["Be", 0.093, 0.1677, 0.7444], ["Ti", 0.9961, 0.0499, 0.8227], ["O", 0.1629, 0.116, 0.7188], ["Ti", 0.5014, 0.6909, 0.6984], ["O", 0.0121, 0.0449, 0.7717], ["Be", 0.6778, 0.1586, 0.9476], ["O", 0.5303, 0.0011, 0.962], ["Be", 0.6915, 0.4675, 0.7537], ["Be", 0.5272, 0.0119, 0.8445], ["Ti", 0.8515, 0.885, 0.7659], ["O", 0.8911, 0.7256, 0.7694], ["O", 0.7382, 0.4983, 0.9266], ["Be", 0.3171, 0.8926, 0.8826], ["Be", 0.7777, 0.3014, 0.7766], ["O", 0.522, 0.4925, 0.6716], ["Be", 0.314, 0.8842, 0.7484], ["O", 0.8256, 0.1575, 0.9633], ["O", 0.5356, 0.5492, 0.9593], ["Be", 0.058, 0.6789, 0.686], ["O", 0.948, 0.1401, 0.718], ["Be", 0.3949, 0.6439, 0.8302], ["O", 0.5931, 0.1731, 0.8591], ["Be", 0.4619, 0.3223, 0.7831], ["Be", 0.8892, 0.095, 0.8845], ["Be", 0.5776, 0.3912, 0.6935], ["O", 0.076, 0.4995, 0.8565], ["O", 0.7064, 0.4888, 0.7182], ["O", 0.319, 0.1437, 0.9628], ["O", 0.5478, 0.3988, 0.8804], ["Be", 0.3138, 0.9774, 0.6828], ["O", 0.8113, 0.9023, 0.8104], ["Be", 0.812, 0.447, 0.9486], ["Be", 0.6954, 0.4404, 0.8951], ["O", 0.8237, 0.0137, 0.9148], ["Be", 0.1777, 0.1929, 0.8754], ["O", 0.9997, 0.0646, 0.8645], ["O", 0.6604, 0.1644, 0.7928], ["O", 0.6364, 0.8058, 0.669], ["O", 0.1779, 0.3176, 0.7604], ["Be", 0.1002, 0.3433, 0.7882], ["O", 0.3618, 0.0202, 0.9065], ["O", 0.2051, 0.1893, 0.9123], ["O", 0.8438, 0.6798, 0.6683], ["O", 0.097, 0.4874, 0.7796], ["O", 0.0283, 0.5308, 0.6694], ["O", 0.7635, 0.7521, 0.9177], ["O", 0.6678, 0.8564, 0.9637], ["Be", 0.2455, 0.9952, 0.8384], ["O", 0.8982, 0.8787, 0.7226], ["O", 0.7169, 0.9771, 0.7616], ["O", 0.1615, 0.3189, 0.9616], ["Be", 0.2997, 0.4888, 0.882], ["O", 0.4678, 0.9902, 0.6691], ["O", 0.0526, 0.6447, 0.9068], ["O", 0.4941, 0.8401, 0.7185], ["O", 0.3014, 0.1163, 0.6682], ["Be", 0.0462, 0.333, 0.854], ["Be", 0.0763, 0.6678, 0.9422], ["O", 0.8742, 0.2796, 0.7536], ["O", 0.6606, 0.3152, 0.6708], ["O", 0.4449, 0.9202, 0.7705], ["Be", 0.8502, 0.5943, 0.7974], ["Be", 0.4302, 0.6098, 0.9374], ["O", 0.1196, 0.4719, 0.7201], ["Be", 0.6784, 0.0299, 0.7943], ["Ti", 0.4796, 0.2678, 0.8521], ["O", 0.4453, 0.2753, 0.7126], ["Be", 0.0235, 0.7313, 0.7511], ["Be", 0.2298, 0.4405, 0.7365], ["O", 0.1635, 0.815, 0.961], ["O", 0.3255, 0.4834, 0.9167], ["Be", 0.4075, 0.8664, 0.8067], ["Be", 0.515, 0.7766, 0.8811], ["O", 0.3925, 0.0028, 0.821], ["Be", 0.9148, 0.8355, 0.9398], ["O", 0.0485, 0.8851, 0.9167]]}, "definitions": "The barrier for holes is the channel's valence edge less the insulator's, and that for electrons is the insulator's conduction edge less the channel's. By our own rule, the glass's valence edge passes over one filled level for every 20 anions, which in oxides usually puts it 0.2 to 0.7 eV under the highest, and with nitrogen can put it further. Its conduction edge passes over up to as many empty levels that are spread over fewer than ten atoms.", "run_times": ["r²SCAN and HSE06 on the channel's crystal (8 atoms): 8 s on 16 vCPUs (Intel Xeon).", "melt, quench and vibrations of the glass with PET-MAD, 6 runs (143 atoms): 4,485 to 5,767 s each on 4 vCPUs (AMD EPYC).", "r²SCAN relaxation of the glass in the DFT code, 6 runs (143 atoms): 129 to 551 s each on 16 vCPUs (AMD EPYC, Intel Xeon).", "levels of the glass in the DFT code, once with HSE06 and twice with dielectric-dependent PBE0, 6 runs (143 atoms): 207 to 788 s each on 16 vCPUs (AMD EPYC, Intel Xeon).", "melt and quench of the insulator on the channel with PET-MAD, 10 runs (312 atoms): 1,276 to 2,235 s each on 16 vCPUs (AMD EPYC, Intel Xeon).", "r²SCAN relaxation of the stack in the DFT code, 10 runs (408 atoms): 140 to 283 s each on 16 vCPUs (AMD EPYC, Intel Xeon)."]}